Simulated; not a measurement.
{"formula": "NaYTiO4", "space_group": "Pbcm", "property": "surface energy and band edges", "of": {"face": "(1 0 0)", "termination": "Na, with O at 0.13 Å beneath it as cut"}, "method": {"name": "r²SCAN on a slab, with HSE06 for the band edges that are marked so", "program": "dft", "known_error": "In our tests on ten faces, ionisation energies were on average 0.4 eV off in HSE06 and 0.8 in r²SCAN, and up to 1.1 and 1.7 too low (MgO), and seven faces' affinities 0.3 and 0.4 eV off on average, and up to 0.9 and 1.2; the surface energy is untested."}, "notes": ["The cut breaks 14.2 Na–O (2.28 Å) bonds per nm², for the two new faces together.", "The slab is bare and stoichiometric. A learned potential (PET-OMat) chose its cut and starting positions, from which r²SCAN relaxed it, with its middle held. A reconstruction may have been missed.", "The remaining notes are on the crystal's structure and ground state.", "The gap in r²SCAN is typically 20 to 30% too narrow, by our tests."], "caution": "Some of these results are doubtful; see the notes after them.", "structure": {"cell": {"a": 12.363, "b": 5.375, "c": 5.243}, "sites": [["Na", "4d", 0.0865, 0.0033, 0.25], ["Y", "4d", 0.3937, 0.0248, 0.25], ["Ti", "4d", 0.2366, 0.5089, 0.25], ["O", "4c", 0.2566, 0.25, 0], ["O", "4c", 0.7113, 0.25, 0], ["O", "4d", 0.0969, 0.5482, 0.25], ["O", "4d", 0.4355, 0.4305, 0.25]], "relaxed_in": "r²SCAN", "starting_structure": "a calculated one from the Materials Project", "slab": {"atoms": 56, "thickness_A": 24.7, "surface_cell": {"a": 5.24, "b": 5.37, "gamma": 90.0}}}, "values": {"surface_energy_J_per_m2": 0.47, "ionisation_energy_eV": 5.05, "electron_affinity_eV": 2.08, "ionisation_energy_hse06_eV": 5.76, "electron_affinity_hse06_eV": 1.6, "gap_at_face_eV": 2.97, "tensile_surface_stress_averaged_over_directions_N_per_m": 0.5, "outer_atoms_move_out_from_slab_middle_A": {"Na": -0.06}}, "ground_state": {"method": "r²SCAN", "program": "dft", "energy_above_hull_meV_per_atom": 21, "magnetic_order": "none"}, "notes_on_the_results": {"notes": ["Relaxed in a learned potential, the crystal itself gains a little by distorting, which may have lowered this surface energy by up to 0.04 J/m²."]}, "run_times": {"this_property": ["The learned potential PET-OMat, first guess at the structure, which DFT may not use (28 atoms): 15 s on 4 vCPUs (AMD EPYC).", "The learned potential PET-OMat, screening and relaxations of candidate slabs, 4 runs: from 2.2 min (at most 128 atoms, 1 face) to 9.2 min (at most 128 atoms, 13 faces) on 16 vCPUs (AMD EPYC), summing to 18 min.", "r²SCAN relaxation in a fixed cell, 8 runs (cell with vacuum): from 13 s (28 atoms, 12 k-points, 5 steps) to 6.5 min (168 atoms, 6 k-points, 8 steps) on 16 vCPUs, summing to 14 min.", "r²SCAN single point, 5 runs (28 atoms): from 20 s (32 k-points) to 52 s (16 k-points, cell with vacuum) on 4 vCPUs (Intel Xeon), summing to 2.7 min.", "r²SCAN single point, 10 runs (cell with vacuum): from 21 s (56 atoms, 16 k-points) to 3.6 min (168 atoms, 6 k-points) on 16 vCPUs, summing to 11 min.", "r²SCAN single point with band energies, 4 runs (cell with vacuum): from 23 s (56 atoms, 16 k-points, bands at 28 k-points) to 8.5 min (168 atoms, 6 k-points, bands at 17 k-points) on 16 vCPUs, summing to 18 min.", "r²SCAN single point with band energies, 2 runs (28 atoms, bands at 1 k-point): 16 s (18 k-points) and 38 s (36 k-points) on 4 vCPUs (Intel Xeon).", "HSE06 single point, 5 runs: from 33 s (28 atoms, 36 k-points) to 2.4 min (84 atoms, 2 k-points, cell with vacuum) on 16 vCPUs, summing to 7.4 min.", "Together these used 19 vCPU-hours.", "These runs were for 4 cuts of its faces together."]}}